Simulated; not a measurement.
{"formula": "Er", "space_group": "P6_3/mmc", "property": "relaxed structure and ground state", "method": {"name": "RPBE", "program": "our DFT code", "in_general": "The crystal is relaxed with density functional theory in our DFT code, a plane-wave PAW code, using RPBE, a GGA functional, with spin. DFT starts from a learned potential's guess (PET-MAD or PET-OMat) where that lies near the starting structure, and from the starting structure too where the guess goes far. A few collinear magnetic orders are tried wherever a moment survives, and the relaxation keeps the starting symmetry unless such an order lowers it. All this is at 0 K, for perfectly ordered crystals, without zero-point energy, spin–orbit coupling, a Hubbard U or long-range dispersion forces.", "caveats": ["Holding 4f in the core can leave false steps in formation energy against La and Lu, which keep it in the valence. We haven't measured them in RPBE. A frozen 4f shell overstates the lanthanides' contraction. In our r²SCAN tests against measured cells, insulators' volumes were typically 2% too large with Pr or Nd and 1 to 2% too small with Dy to Tm, against 0.5% too large with Y, La or Lu.", "Our PAW files hold the 4f electrons of Er in the core, as those of a trivalent ion, so its 4f moments and levels are left out unless a method treats that shell by name."]}, "notes": ["Er is calculated as trivalent, with its 4f electrons held in the core, so their moment and levels are left out. Its PAW file is pslibrary's, regenerated by Quantum ESPRESSO 7.5's atomic code with an added f projector that was set by agreement with VASP.", "Holding 4f in the core can leave false steps in formation energy against La and Lu, which keep it in the valence. We haven't measured them in RPBE. A frozen 4f shell overstates the lanthanides' contraction. In our r²SCAN tests against measured cells, insulators' volumes were typically 2% too large with Pr or Nd and 1 to 2% too small with Dy to Tm, against 0.5% too large with Y, La or Lu."], "values": {"volume_Å3_per_atom": 32.24, "density_g_per_cm3": 8.61, "formation_energy_eV_per_atom": 0.0, "band_gap_eV": 0.0, "magnetic_order_without_4f_moments": "none"}, "structure": {"cell": {"a": 3.632, "c": 5.644}, "sites": [["Er", "2c", "1/3", "2/3", 0.25]], "relaxed_in": "RPBE", "starting_structure": "a measured one from the Crystallography Open Database", "before_relaxation": {"space_group": "P6_3/mmc", "cell": {"a": 3.559, "c": 5.587}, "sites": [["Er", "2c", "1/3", "2/3", 0.25]]}}, "measured": ["Measured at an unlisted temperature: a = 3.559 Å and c = 5.587 Å (Spedding et al., Acta Crystallographica, 1956; COD 9010995). The relaxed volume is 5.2% larger."], "notes_on_the_results": {"notes": ["Relaxed Er: space group P6_3/mmc, 2 atoms in the primitive cell, 32.24 Å³ per atom, 8.61 g/cm³", "Neighbours: Er has 12 Er (6 at 3.52 and 6 at 3.63 Å) [anticuboctahedron].", "Formation energy: 0.000 eV per atom, from hcp Er (space group P6_3/mmc).", "Magnetism: no moments. No lower state came from starting with parallel or opposed spins. Er's 4f moment is left out, since its 4f electrons are held in the core.", "Band gap (RPBE): none, so it is a metal. The density of states at the Fermi level, averaged over about 0.1 eV, is 1.81 per eV per atom."]}, "run_times": {"this_calculation": ["Our DFT code, RPBE single point, 6 runs: from 1 s (2 atoms, 196 k-points, spin-polarised) to 11 s (4 atoms, 576 k-points, spin-polarised, light settings) on 4 vCPUs (AMD EPYC), summing to 29 s.", "Our DFT code, RPBE relaxation, 2 runs (2 atoms): 6 s (3,888 k-points, 3 steps) and 7 s (1,764 k-points, 6 steps) on 4 vCPUs (AMD EPYC).", "Our DFT code, RPBE single point with band energies (2 atoms, 847 k-points, bands at 259 k-points): 2 s on 4 vCPUs (AMD EPYC).", "Together these used 2.9 vCPU-minutes."]}}